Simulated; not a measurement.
{"formula": "MgMn6Ge6", "space_group": "Immm", "property": "plasma frequency and Fermi velocity", "method": {"name": "r²SCAN", "program": "The DFT code and BoltzTraP2 26.3.1", "known_error": "In our tests on 28 metals, its plasma frequencies missed the measured ones by 13% in the median and were mostly too high, most of all in the magnets Fe and FeSn, at 1.7 and 2.6 times the measured."}, "notes": ["BoltzTraP2 interpolated the bands from 660 irreducible k-points. The sums over the Fermi surface are at 300 K, without spin–orbit coupling. The plasma frequency is Drude's, unscreened. All electrons are taken to have one mean free path λ, which isn't calculated. Correlations that make electrons heavier are left out.", "These are the figures of the magnetic order that is given, and can change much with that order.", "The remaining notes are on the crystal's structure and ground state.", "A non-collinear magnetic order, of which none was calculated, may be lower.", "r²SCAN can give a metal moments that are too large, or that the real one lacks, and can choose the wrong order.", "r²SCAN's large moments on Mn made several metals' volumes over 5% too large in our tests."], "caution": "The crystal's structure or ground state is in some doubt; see the notes after the results.", "structure": {"cell": {"a": 5.274, "b": 8.1, "c": 9.108}, "sites": [["Mg", "2a", 0, 0, 0], ["Mn", "4h", 0, 0.247, 0.5], ["Mn", "8k", 0.25, 0.25, 0.25], ["Ge", "4g", 0, 0.3387, 0], ["Ge", "4i", 0, 0, 0.3286], ["Ge", "4j", 0.5, 0, 0.1669]], "relaxed_in": "r²SCAN", "starting_structure": "a calculated one from the Alexandria database"}, "values": {"plasma_frequency_eV": 1.81, "rms_fermi_velocity_1e5_m_per_s": 2.36, "resistivity_times_mean_free_path_1e-16_ohm_m2": 40.1, "lowest_plasma_frequency_eV": 1.02, "highest_plasma_frequency_eV": 2.46, "resistivity_times_mean_free_path_along_best_axis_1e-16_ohm_m2": 23.8, "resistivity_times_mean_free_path_along_worst_axis_1e-16_ohm_m2": 96.9}, "ground_state": {"method": "r²SCAN", "program": "dft", "energy_above_hull_meV_per_atom": 59, "magnetic_order": "antiferromagnetic", "kind_of_order_is_decided_in_this_method": false}, "notes_on_the_results": {"notes": ["The plasma frequency is 2.46 eV along b, 1.66 along a and 1.02 along c, with a root mean square of 1.81. On their own k-mesh, these sums have 0.34 states per eV and atom at the Fermi level.", "The resistivity times λ is 23.8 × 10⁻¹⁶ Ω m² along b, 44.5 along a and 96.9 along c, with a harmonic mean of 40.1.", "The remaining notes are on the crystal's structure and ground state.", "The magnetic order is undecided, since the lowest states are too close to rank with confidence.", "In its magnetic order, a distortion shifts atoms by up to 0.03 Å, which is averaged out in the structure that is given."]}, "run_times": {"this_property": ["r²SCAN single point with band energies, 8 runs (26 atoms, 270 k-points, spin-polarised): from 80 s (bands at 48 k-points) to 6.0 min (bands at 320 k-points) on 16 vCPUs (AMD EPYC), summing to 34 min.", "BoltzTraP2, band interpolation and Boltzmann transport, 4 runs (26 atoms): from 3 s (20 bands, 48 irreducible k-points) to 5 s (20 bands, 660 irreducible k-points) on 4 vCPUs (AMD EPYC), summing to 14 s.", "Together these used 9.0 vCPU-hours."]}}